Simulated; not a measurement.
{"formula": "Ni2Ga3", "space_group": "P-3m1", "property": "electron–phonon coupling and superconductivity", "method": {"name": "Harmonic phonons and their coupling to the electrons by linear response in r²SCAN, without spin–orbit coupling, and then the isotropic Eliashberg equations, with an assumed μ* of 0.13, the conventional value (arXiv:cond-mat/9604124), which we take at the phonons' root mean square energy", "program": "dft", "known_error": "In our tests on 39 superconductors it gave 0.3 to 5.5 times the measured transition temperature, and typically 1.3 times, on 20 its λ was typically 1.5 times the value inferred from experiment, and a few metals that hardly superconduct, or don't, got transitions of up to 12 K."}, "notes": ["The mesh of phonons stands for a supercell 12 Å wide. The electrons' smearing of 0.4 eV, with which the phonons were calculated, can hide a weak charge-density wave. For the sums over the Fermi surface, the phonons and their coupling were interpolated onto a much denser mesh.", "With an eighth of the points on the mesh for the Fermi surface, λ comes out within 1%. The full mesh's density of states is within 3% of the converged one. The phonons' own mesh wasn't refined. At q = (0.5, 0, 0) and q = (0.5, 0, 0.5) in the reciprocal axes of the cell that is given, where a distortion would double the primitive cell, the phonons are merely interpolated, so an instability there could be missed.", "A transition temperature of zero means that none was found down to 0.1 K."], "values": {"electron_phonon_coupling_lambda": 0.18, "lambda_by_the_element_that_moves": {"Ni": 0.07, "Ga": 0.11}, "three_lowest_branches_share_of_lambda_percent": 22, "most_strongly_coupled_share_of_the_zone_that_gives_half_of_lambda_percent": 40, "superconducting_temperature_K": 0.0, "superconducting_temperature_at_other_mu_star_K": {"0.10": 0, "0.16": 0}, "superconducting_temperature_anisotropic_K": 0.0, "sommerfeld_coefficient_with_phonon_enhancement_mJ_per_K2_per_mol_of_formula_units": 3.7, "states_of_both_spins_at_fermi_level_per_eV_per_atom": 0.27, "plasma_energy_eV": 5.5, "root_mean_square_fermi_speed_1e6_m_per_s": 0.77, "coupling_weighted_logarithmic_mean_phonon_energy_meV": 19, "coupling_weighted_root_mean_square_phonon_energy_meV": 21, "lambda_times_mean_square_phonon_energy_meV2": 80, "phonon_energy_below_which_half_of_lambda_lies_meV": 20, "highest_phonon_energy_meV": 35}, "structure": {"cell": {"a": 4.023, "c": 4.846}, "sites": [["Ni", "2d", "1/3", "2/3", 0.142], ["Ga", "1a", 0, 0, 0], ["Ga", "2d", "1/3", "2/3", 0.6406]], "relaxed_in": "r²SCAN", "starting_structure": "a measured one from the Crystallography Open Database"}, "ground_state": {"method": "r²SCAN", "program": "dft", "energy_above_hull_meV_per_atom": 0, "magnetic_order": "none"}, "run_times": {"this_property": ["r²SCAN single point, 2 runs (5 atoms): 10 s (144 k-points) and 13 s (1,470 k-points) on 4 vCPUs (AMD EPYC).", "r²SCAN relaxation (5 atoms, 648 k-points, 4 steps): 21 s on 4 vCPUs (Intel Xeon Platinum 8259CL).", "r²SCAN DFPT electron–phonon coupling with its ground state, Boltzmann resistivity and Eliashberg equations (5 atoms, 486 k-points, 18-point q-mesh, 9,216-point fine k- and q-mesh): 9.2 min on 60 vCPUs (AMD EPYC).", "Together these used 9.2 vCPU-hours."]}}